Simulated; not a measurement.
{"formula": "Pd5Au4Al4", "space_group": "I4/m", "property": "relaxed structure and formation energy", "method": {"name": "r²SCAN", "program": "dft", "known_error": "On alloys and other crystals with few anions or none in our tests, it missed measured formation enthalpies by 0.05 eV per atom and volumes by 1.5% on average. Its competing phases and elements may have used any of our builds. Put on one zero, their energies agreed within 0.13 meV per atom in nine of ten, but about one magnetic run in fifty ended in another state."}, "notes": ["A learned potential took the relaxation's first steps, and DFT finished it. No distortion of lower symmetry was looked for, except any that an order of spins or orbitals brings, so the crystal may be unstable against one.", "The values with spin–orbit coupling rest on a further run, with no atom moved. All the others leave it out.", "The hull is built from a list of measured and predicted phases of these elements, in the same method. Most of those were relaxed by a learned potential and then loosely by DFT, which in a few left the potential's cell as it was.", "In our tests the cohesive energies of 22 transition metals missed by 0.4 eV per atom on average, and a compound carries its elements' errors in proportion.", "The states at the Fermi level are averaged over about 0.1 eV.", "A label such as Pd1 counts that element's sites, in the structure's order.", "The formation energy is relative to fcc Pd (ferromagnetic in r²SCAN, unlike the real metal; the moments lower that metal by about 10 meV per Pd atom), fcc Au and fcc Al.", "Our list of phases has no other structure of this formula, so none was compared."], "values": {"formation_energy_eV_per_atom": -0.581, "energy_above_hull_meV_per_atom": 48, "cohesive_energy_eV_per_atom": 4.32, "band_gap_eV": 0.0, "states_at_fermi_level_per_eV_per_atom": 0.27, "unenhanced_sommerfeld_coefficient_mJ_per_K2_per_mol_of_atoms": 0.64, "density_g_per_cm3": 11.94, "volume_Å3_per_atom": 15.28, "magnetic_order": "none", "formation_energy_with_spin_orbit_eV_per_atom": -0.588, "band_gap_with_spin_orbit_eV": 0.0, "states_at_fermi_level_with_spin_orbit_per_eV_per_atom": 0.26, "dimensions_of_bonding": 3, "is_polar": false, "nearest_neighbours_Å": {"Pd–Al": 2.52, "Au–Al": 2.62}, "neighbours": {"Pd1": "4 Al at 2.52 Å and 8 Pd at 2.89 Å [cuboctahedron]", "Pd2": "5 Al (2 at 2.55, 1 at 2.62 and 2 at 2.95 Å), 4 Au (2 at 2.85, 1 at 2.90 and 1 at 3.02 Å) and 4 Pd (2 at 2.85 and 2 at 2.89 Å)", "Au": "4 Al (2 at 2.62, 1 at 2.65 and 1 at 2.88 Å), 4 Pd (2 at 2.85, 1 at 2.90 and 1 at 3.02 Å) and 5 Au (4 at 3.01 and 1 at 3.08 Å)", "Al": "6 Pd (4 at 2.52 to 2.62 and 2 at 2.95 Å) and 4 Au (2 at 2.62, 1 at 2.65 and 1 at 2.88 Å)"}, "shortest_distances_of_other_pairs_Å": {"Al–Al": 3.36}, "lowest_mixture_of_other_formulas": [{"formula": "PdAuAl", "space_group": "P-62m", "share_of_atoms": 0.462, "formation_energy_eV_per_atom": -0.622, "structure_is_by_analogy": true}, {"formula": "Pd3AuAl2", "space_group": "P2_1/m", "share_of_atoms": 0.462, "formation_energy_eV_per_atom": -0.741, "structure_is_by_analogy": true}, {"formula": "Au", "share_of_atoms": 0.077}], "energy_above_that_mixture_meV_per_atom": 48}, "structure": {"cell": {"a": 9.791, "c": 4.144}, "sites": [["Pd", "2a", 0, 0, 0], ["Pd", "8h", 0.316, 0.4071, 0], ["Au", "8h", 0.106, 0.6163, 0], ["Al", "8h", 0.1164, 0.2295, 0]], "relaxed_in": "r²SCAN", "before_relaxation": {"source": "a calculated one from the Alexandria database", "space_group": "I4/m", "cell": {"a": 9.889, "c": 4.178}, "sites": [["Pd", "2a", 0, 0, 0], ["Pd", "8h", 0.3162, 0.4056, 0], ["Au", "8h", 0.1062, 0.6154, 0], ["Al", "8h", 0.1146, 0.2295, 0]]}}, "notes_on_the_results": {"notes": ["The relaxed crystal is itself among the listed phases, one from Alexandria.", "No lower state came from starting with parallel spins.", "Its electrons could fill whole bands, but these overlap the next by at least 1.84 eV."]}, "run_times": {"relaxation_and_ground_state": ["The learned potential PET-MAD, first guess at the structure, which DFT may not use (13 atoms): 17 s on 4 vCPUs (AMD EPYC).", "r²SCAN single point, 4 runs (13 atoms): from 9 s (160 k-points, light settings) to 18 s (160 k-points, spin-polarised, light settings) on 4 vCPUs (AMD EPYC), summing to 53 s.", "r²SCAN single point (13 atoms, 648 k-points): 12 s on 16 vCPUs (AMD EPYC).", "r²SCAN relaxation, 2 runs (13 atoms, 5 steps): 11 s (192 k-points) and 18 s (648 k-points) on 16 vCPUs (AMD EPYC).", "r²SCAN single point with band energies (13 atoms, 320 k-points, bands at 166 k-points): 17 s on 16 vCPUs (AMD EPYC).", "r²SCAN single point with density of states (13 atoms, 162 k-points, 1,296-point k-mesh for the density of states): 13 s on 16 vCPUs (AMD EPYC).", "r²SCAN+SOC single point with density of states (13 atoms, 162 k-points, 1,296-point k-mesh for the density of states): 41 s on 16 vCPUs (AMD EPYC).", "Together these used 35 vCPU-minutes."]}}